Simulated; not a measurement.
{"formula": "BaCa2Ag2Sn2", "space_group": "R-3m", "property": "Mössbauer parameters", "of": {"nucleus": "119Sn"}, "method": {"name": "r²SCAN", "program": "dft", "known_error": "In our tests its isomer shifts missed 27 measured ones by 0.12 mm/s on average, and its splittings were typically a quarter off, and too large for tin(II)."}, "notes": ["The parameters are for atoms at rest. Velocities are for the γ ray of 23.87 keV. The splitting has the sign of eQVzz, for the excited level's tabulated quadrupole moment Q of −132 mb (Stone, IAEA, INDC(NDS)-0833, 2021).", "The isomer shift is against CaSnO₃ or SnO₂, from the density at the nucleus by a straight line that is fitted to the measured shifts of 27 sites. How well it ranks similar crystals hasn't been tested.", "Spin–orbit coupling is left out, which can move the gradients at and beside Sn. In our tests it moved some heavy elements' by next to nothing, and Bi's in Bi₂Se₃ by over half."], "caution": "The crystal's structure or ground state is in some doubt; see the notes after the results.", "values": {"sites": {"Sn": {"isomer_shift_mm_per_s": 1.76, "quadrupole_splitting_mm_per_s": 0.15, "Vzz_1e21_V_per_m2": -1.78, "asymmetry": 0, "Vzz_axis": "along c"}}}, "structure": {"cell": {"a": 4.972, "c": 29.442}, "sites": [["Ba", "3a", 0, 0, 0], ["Ca", "6c", 0, 0, 0.1299], ["Ag", "6c", 0, 0, 0.4156], ["Sn", "6c", 0, 0, 0.2486]], "relaxed_in": "r²SCAN", "starting_structure": "a calculated one from the Alexandria database"}, "ground_state": {"method": "r²SCAN", "program": "dft", "energy_above_hull_meV_per_atom": 8, "magnetic_order": "none"}, "notes_on_the_results": {"notes": ["By Löwdin's projections, Sn's valence shell holds 1.44 s and 3.62 p electrons, of which the p orbital along the axis of Vzz holds 1.26 electrons, and the two across it 1.18 each on average. These counts move charge from anions to cations, so they compare only between sites with like neighbours, and to about 0.03 electron. In our tests an imbalance of under 0.2 electron followed the gradient poorly. In a few test crystals an s electron was worth about +3.6 mm/s of shift, and a p electron −0.4.", "The remaining notes are on the crystal's structure and ground state.", "The ground state's bands, in r²SCAN, touch or overlap only slightly, and that functional can close a real gap."]}, "run_times": {"this_property": ["r²SCAN single point with electric field gradients, 2 runs (7 atoms): 10 s (1,323 k-points) and 16 s (2,646 k-points) on 16 vCPUs (AMD EPYC).", "r²SCAN single point (7 atoms, 400 k-points): 17 s on 4 vCPUs (AMD EPYC).", "Together these used 8.1 vCPU-minutes."]}}